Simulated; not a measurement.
{"step": "IrH* → Ir* + H*", "face": "Ir(111)", "about": "Part of a network of reactions for the thermal atomic layer deposition of Ir on itself. The slab was cut from the crystal at rev-vdW-DF2's lattice (a = 3.859 Å), and is 11.1 Å thick, with its lowest 67% of atoms held. In rev-vdW-DF2's tests of this slab with Cl, CO and an adatom, a finer k-mesh than the energies' moved an energy of adsorption by up to 0.02 eV (1.0%), a wider cell (where the site was the same) by 0.05 eV (2.3%), and more held layers by 0.06 eV (2.9%), where the percentages are of those energies' mean size.", "method": "Plane-wave PAW DFT in our DFT code. rev-vdW-DF2 made the structures and vibrations, from starts that learned potentials proposed, and r²SCAN+rVV10, optB88-vdW and RPBE are single points on those structures. optB88-vdW is close kin to rev-vdW-DF2, so their agreement shows little, and RPBE has no dispersion, so it binds large fragments too weakly. A star marks what is adsorbed. Each fragment is alone in its cell on a clean face, where a film that grows is crowded and rough. Energies are electronic, with no zero-point energy unless they say so. The slab is Ir96, with its lowest 64 atoms held, in a cell of 1.03 nm² by 27.5 Å, with a dipole correction. Its k-mesh is 2×2 shifted for structures and 3×3 shifted for energies, which are extrapolated from a Gaussian smearing of 0.2 eV. Each energy had a search for lower electronic states. rev-vdW-DF2's also tested for a magnet, and the other methods have spin only where it found one. Wavenumbers are with the slab held still, so by the reduced mass the stretch of a bond to one of its atoms is too low, by up to about half where that atom is much the lighter. Reactants and products are each at their lowest found, and apart, from runs that aren't among those timed here. Atoms count as bonded within 1.22 times the sum of their covalent radii plus 0.1 Å, and hollows of different stacking aren't told apart.", "search": "The learned potential PET-MAD began 18 scans and 40 guesses with the bonds half made, and refined the lowest, which it also tried at 24 other places. Another learned potential climbed from 32 copies of the lowest tops. DFT tried 3 of the lowest paths, and a lower one may exist. Moves between sites and conformers are taken to be faster than the step. One calculator jumped between all these structures, which is the likely cause of any warning on its trajectory's energy.", "known_errors": ["Against 15 barriers of small molecules on Ru, Rh, Ir and NiAl, derived from measurements (three are those of functionals that match molecular beams, one of them RPBE), the mean absolute error was 0.41 eV (46% of the mean size) in rev-vdW-DF2, 0.50 (55%) in r²SCAN+rVV10, 0.35 (39%) in optB88-vdW and 0.16 (18%) in RPBE. On average rev-vdW-DF2 put the 7 from the gas 0.56 eV (77%) too low, the 5 splittings on the surface 0.29 eV (31%) too low and the 3 recombinations 0.28 eV (22%) too high. In rev-vdW-DF2, 29 differences between them of over 0.2 eV (0.87 on average) were 58% off, and 86% had the right sign. So rev-vdW-DF2 missed our pass mark (0.2 eV and 25%, with differences under 50% off and 85% right in sign). RPBE met it. Trends between faces are barely tested. No measured case had a halogen, a precursor or a large ligand, or was on Mo or a silicide.", "In all 26 whole reactions that were checked against tabulated enthalpies (of metal halides, carbonyls and RuO₄), all four methods put the way from the gaseous precursor to the film too far uphill, by a mean 1.6 to 1.9 eV a molecule (47% to 57% of the mean size). Their spread doesn't show this error, and how it's shared among the steps is unknown.", "A random 162 steps were searched again on PET-MAD alone, about three times as hard and from another seed. In rev-vdW-DF2 its top was over 0.1 eV lower (about 14% of a typical barrier) in 24, and that much higher in 11. Only 10 of the lower ones were converged saddles that lead to the products, and those were at most 0.5 eV lower.", "As a test of the program alone, VASP made r²SCAN+rVV10 single points on the same structures for 1099 steps of smaller fragments without spin. Its barriers differed from our DFT code's by a mean 0.004 eV (0.6% of their mean size), and by at most 0.03."], "outcome": "The top is a saddle that was converged on DFT's forces, with a negative curvature along its mode. DFT relaxations from its two sides gave the structures before and after it. Those could stop at 0.05 eV/Å, so either may be a shelf and no true minimum.", "top_above_the_reactants_eV": {"rev-vdW-DF2": 0.4, "r²SCAN+rVV10": 0.43, "optB88-vdW": 0.42, "RPBE": 0.46, "range": "0.06 eV, 14% of their mean size (0.03 eV without RPBE)"}, "reaction_energy_eV": {"rev-vdW-DF2": 0.06, "r²SCAN+rVV10": 0.08, "optB88-vdW": 0.06, "RPBE": 0.11, "range": "0.05 eV, of values near zero (0.02 eV without RPBE)", "signs": "agree"}, "rates": {"about": "By transition-state theory, at kT/h over the highest in free energy of the top and the two sides, with no tunnelling, diffusion or count of equivalent paths. Where two fragments meet, a constant is per site, and is to be multiplied by both coverages. The adsorbate's atoms vibrate harmonically on a rigid slab, with imaginary modes and those under 50 cm⁻¹ raised to that, which understates the entropy of what is loosely bound.", "°C": [200, 300, 400], "forward": {"rev-vdW-DF2_zero_point_change_to_the_top_eV": -0.04, "rev-vdW-DF2_prefactor_over_the_top_at_300_°C_per_s": "1.1e+13", "log10_rate_constant_per_s": {"rev-vdW-DF2": [9.1, 9.8, 10.4], "r²SCAN+rVV10": [8.8, 9.6, 10.1], "optB88-vdW": [8.9, 9.7, 10.2], "RPBE": [8.5, 9.3, 9.9], "range": [0.6, 0.5, 0.5], "range_without_RPBE": [0.3, 0.2, 0.3]}}, "backward": {"rev-vdW-DF2_zero_point_change_to_the_top_eV": -0.05, "rev-vdW-DF2_prefactor_over_the_top_at_300_°C_per_s": "1.6e+13", "log10_rate_constant_per_s": {"rev-vdW-DF2": [10.0, 10.6, 11.0], "r²SCAN+rVV10": [9.9, 10.5, 11.0], "optB88-vdW": [9.8, 10.4, 10.9], "RPBE": [10.0, 10.6, 11.0], "range": [0.2, 0.2, 0.1], "range_without_RPBE": [0.2, 0.2, 0.1]}}}, "in_rev-vdW-DF2": {"apart": {"IrH*": "Ir to 3 Ir", "Ir*": "Ir to 3 Ir", "H*": "H to 1 Ir"}, "along_the_path": {"before": {"eV_against_the_top_on_the_structures_mesh": -0.16, "parting_Ir1–H2_Å": 1.66, "bonded": "Ir to 3 Ir; H to 1 Ir"}, "top": {"eV_against_the_top_on_the_structures_mesh": 0.0, "parting_Ir1–H2_Å": 2.8, "bonded": "Ir to 3 Ir; H to 1 Ir"}, "after": {"eV_against_the_top_on_the_structures_mesh": -0.07, "parting_Ir1–H2_Å": 3.41, "bonded": "Ir to 3 Ir; H to 3 Ir"}}, "at_the_top": {"bonds_to_the_slab_Å": {"Ir1–Ir(s)": [2.43, 2.43, 2.52], "H2–Ir(s)": [1.62]}, "bader_charge_e": -0.09, "bader_charges_e": {"Ir1": -0.04, "H2": -0.04}, "work_function_eV": {"clean": 5.75, "with_it": 5.21}, "d_band_centre_of_the_bonded_atoms_when_clean_eV": -2.13, "largest_move_of_a_slab_atom_Å": 0.2, "wavenumbers_cm-1": "110i 93 97 130 157 1965", "structure_Å": "Ir1 0.00 0.00 1.86; H2 2.42 -1.37 1.49; Ir(s) 1.61 -0.93 0.15; Ir(s) 0.13 1.63 0.06; Ir(s) -1.35 -0.93 0.06"}}, "run_times": ["a search for a fragment's poses with the learned potential PET-MAD (98 atoms): 198 s on 16 vCPUs (AMD EPYC).", "a search for a step's saddles with the learned potential PET-MAD (98 atoms): 987 s on 16 vCPUs (AMD EPYC).", "rev-vdW-DF2 search for a saddle and its ends in our DFT code, with the learned potential PET-MAD choosing the steps (98 atoms): 1,200 s on 16 vCPUs (AMD EPYC).", "rev-vdW-DF2 relaxation of a slab in our DFT code (96 atoms): 58 s on 16 vCPUs (AMD EPYC).", "rev-vdW-DF2 single point on a slab in our DFT code, with a search for lower electronic states, 3 runs (96 to 98 atoms): 30 to 528 s each on 16 vCPUs (AMD EPYC).", "r²SCAN+rVV10 single point on a slab in our DFT code, with a search for lower electronic states, 2 runs (96 to 98 atoms): 206 to 275 s each on 16 vCPUs (AMD EPYC).", "optB88-vdW single point on a slab in our DFT code, with a search for lower electronic states, 2 runs (96 to 98 atoms): 52 to 105 s each on 16 vCPUs (AMD EPYC).", "RPBE single point on a slab in our DFT code, with a search for lower electronic states, 2 runs (96 to 98 atoms): 39 to 44 s each on 16 vCPUs (AMD EPYC).", "searches for saddles and their ends with a learned potential, and not DFT (98 atoms): 7 s on one shared H100.", "rev-vdW-DF2 force constants of an adsorbate by finite differences in our DFT code (98 atoms): 420 s on 16 vCPUs (AMD EPYC)."]}